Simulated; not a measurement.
{"material": "Ge/In₀.₂₅Ga₀.₇₅As on GaAs(110)", "family": "junctions between semiconductors of different families", "design": {"substrate": "GaAs", "face": "110", "first": "Ge", "second": "In0.25Ga0.75As"}, "junction": "Ge/In₀.₂₅Ga₀.₇₅As on GaAs(110)", "substrate": "GaAs", "face": "110", "method": "VASP. Each layer is strained to the substrate's lattice and relaxed in r²SCAN+rVV10. Its band edges are HSE06's, plus the shift that spin–orbit coupling gives the valence edge in r²SCAN. A superlattice of the two, relaxed in r²SCAN, lines them up. An alloy's conduction edge is the centre of its lowest unfolded valley. Its valence edge comes from the centre of its cell's three top levels, split again by the standard three-band formula, with its parents' calculated splitting under this strain and the cell's own strength of spin–orbit coupling.", "check_against_measurements": {"summary": "Against 14 measured junctions between families, the barrier for holes missed by 0.38 eV on average and by up to 0.75. Ten have germanium or its tin alloy as one side, six of them from one laboratory, and all ten steps came out too large in size. Only two join a III–V to a II–VI, and both came out about 0.2 eV too small. The other two, with silicon and copper chloride, came out 0.6 eV too small, and silicon-rich layers were left out of these rules after that was seen. Ten were measured on (001), where the offset depends on the interface's make-up, and all were calculated on (110). Barriers for electrons missed by 0.34 on average, their changes were no better than predicting none, and the gaps weren't scored.", "properties": {"barrier for holes": {"bar": "missed, with values 0.38 eV off on average against a bar of 0.34, though its error in a change is 0.17 where predicting no change has 0.49", "least_change_taken_as_resolved": "0.65 eV"}}, "failed": {"barrier for electrons": "an error in a change of 0.34 eV, against a bar of 0.17 and 0.33 for predicting no change"}}, "limits": "The atoms are at rest and the interfaces abrupt. Each layer is taken as coherent and uniform, whether or not it could be grown so. This method's gaps are mostly too small, by up to about 0.3 eV in cubic III–V compounds, 0.5 in cubic II–VI ones and 0.9 in ZnO, so it can close a narrow gap that is really open. Real interfaces between families mix and dope each other, which is left out. Against the centre of the top levels in cells of 256 atoms, in r²SCAN without spin–orbit coupling, an alloy's valence edge was mostly within 0.04 eV, but up to 0.12 too low in alloys of very unlike anions, whose highest, partly localised level lay up to 0.18 above it. The small cell also mixes the valleys, so the conduction edge can lie 0.3 eV above the cell's lowest level, and is then uncertain by about 0.1.", "definition": "A barrier is the step in energy that a carrier meets in passing from the first layer into the second, as the mean of the superlattice's two interfaces. For electrons it is the second layer's conduction edge less the first's, and for holes the first layer's valence edge less the second's.", "barriers_eV": {"HSE06": {"electrons": -0.166, "holes": 0.424}, "HSE06 with spin–orbit coupling": {"electrons": -0.166, "holes": 0.431}}, "alignment_as_calculated": "of type II, with electrons in the second layer and holes in the first, whose edges lie 0.55 eV apart (within the method's error of touching), though its smaller barrier is near enough to zero for the method's error to change the type", "first_layer": {"material": "Ge", "cell": "four atoms", "unstrained_a_by_Vegards_law_A": 5.65, "mean_strain_in_plane_percent": 0.02, "strain_along_growth_axis_percent": 0.04, "mean_tensile_stress_in_plane_GPa": -0.0, "mean_bond_lengths_A": {"Ge–Ge": 2.447}, "band_gap_eV": {"HSE06": 0.806, "HSE06 with spin–orbit coupling": 0.711}, "HSE06_valleys_above_conduction_edge_eV": {"L": [0.0, 0.0, -0.0, -0.0], "Γ": [0.08], "Δ": [0.24, 0.24, 0.24], "X": [0.44, 0.44, 0.44]}, "r2SCAN_splitting_of_top_two_valence_bands_eV": 0.002, "structure_before_relaxing": {"cell_A": [[3.996, 0.0, 0.0], [0.0, 5.651, 0.0], [0.0, 0.0, 3.995]], "symbols": ["Ge", "Ge", "Ge", "Ge"], "positions_A": [[0.0, 0.0, 0.999], [0.0, 1.413, 2.996], [1.998, 2.826, 2.996], [1.998, 4.238, 0.999]]}, "structure_after_relaxing": {"cell_A": [[3.996, 0.0, 0.0], [0.0, 5.651, 0.0], [0.0, 0.0, 3.997]], "symbols": ["Ge", "Ge", "Ge", "Ge"], "positions_A": [[0.0, 0.0, 0.999], [-0.0, 1.413, 2.998], [1.998, 2.826, 2.998], [1.998, 4.238, 0.999]]}}, "second_layer": {"material": "In0.25Ga0.75As", "cell": "one special quasirandom structure of 32 atoms", "unstrained_a_by_Vegards_law_A": 5.76, "mean_strain_in_plane_percent": -1.89, "strain_along_growth_axis_percent": 1.25, "mean_tensile_stress_in_plane_GPa": -2.9, "mean_bond_lengths_A": {"Ga–As": 2.44, "In–As": 2.581}, "band_gap_eV": {"HSE06": 1.064, "HSE06 with spin–orbit coupling": 0.976}, "HSE06_valleys_above_conduction_edge_eV": {"Γ": [0.0], "L": [0.69, 0.69, 0.38, 0.39], "X": [0.88, 0.88, 0.61], "Δ": [0.9, 0.91, 0.63]}, "splitting_of_top_two_valence_bands_from_its_parents_under_this_strain_eV": 0.118, "small_cells_own_highest_level_above_the_valence_edge_eV": 0.01, "structure_before_relaxing": {"cell_A": [[7.992, 0.0, 0.0], [0.0, 11.302, 0.0], [0.0, 0.0, 8.24]], "symbols": ["In", "As", "In", "As", "Ga", "As", "Ga", "As", "Ga", "As", "In", "As", "Ga", "As", "Ga", "As", "Ga", "As", "In", "As", "Ga", "As", "Ga", "As", "Ga", "As", "Ga", "As", "Ga", "As", "Ga", "As"], "positions_A": [[0.0, 0.0, 1.03], [0.0, 1.413, 3.09], [1.998, 2.826, 3.09], [1.998, 4.238, 1.03], [0.0, 0.0, 5.15], [0.0, 1.413, 7.21], [1.998, 2.826, 7.21], [1.998, 4.238, 5.15], [0.0, 5.651, 1.03], [0.0, 7.064, 3.09], [1.998, 8.476, 3.09], [1.998, 9.889, 1.03], [0.0, 5.651, 5.15], [0.0, 7.064, 7.21], [1.998, 8.476, 7.21], [1.998, 9.889, 5.15], [3.996, 0.0, 1.03], [3.996, 1.413, 3.09], [5.994, 2.826, 3.09], [5.994, 4.238, 1.03], [3.996, 0.0, 5.15], [3.996, 1.413, 7.21], [5.994, 2.826, 7.21], [5.994, 4.238, 5.15], [3.996, 5.651, 1.03], [3.996, 7.064, 3.09], [5.994, 8.476, 3.09], [5.994, 9.889, 1.03], [3.996, 5.651, 5.15], [3.996, 7.064, 7.21], [5.994, 8.476, 7.21], [5.994, 9.889, 5.15]]}, "structure_after_relaxing": {"cell_A": [[7.992, 0.0, 0.0], [0.0, 11.302, 0.0], [0.0, 0.0, 8.248]], "symbols": ["In", "As", "In", "As", "Ga", "As", "Ga", "As", "Ga", "As", "In", "As", "Ga", "As", "Ga", "As", "Ga", "As", "In", "As", "Ga", "As", "Ga", "As", "Ga", "As", "Ga", "As", "Ga", "As", "Ga", "As"], "positions_A": [[-0.024, 0.005, 0.98], [-0.0, 1.309, 3.199], [2.023, 2.869, 3.106], [1.998, 4.304, 0.935], [-0.021, -0.015, 5.215], [-0.01, 1.512, 7.121], [2.02, 2.868, 7.197], [2.01, 4.332, 5.246], [-0.012, 5.687, 0.98], [-0.084, 6.967, 3.092], [2.01, 8.48, 3.114], [2.084, 9.855, 0.923], [-0.014, 5.693, 5.203], [0.001, 7.1, 7.217], [2.012, 8.47, 7.202], [1.996, 9.934, 5.27], [4.019, -0.023, 0.977], [3.996, 1.219, 3.086], [5.969, 2.87, 3.108], [5.994, 4.284, 0.924], [4.015, -0.017, 5.202], [4.014, 1.424, 7.214], [5.977, 2.868, 7.199], [5.98, 4.311, 5.259], [4.008, 5.685, 0.977], [4.078, 6.944, 3.099], [5.978, 8.446, 3.112], [5.908, 9.764, 1.026], [4.007, 5.695, 5.2], [3.996, 7.078, 7.202], [5.98, 8.467, 7.207], [5.993, 9.845, 5.173]]}}, "superlattice_before_relaxing": {"cell_A": [[7.992, 0.0, 0.0], [0.0, 11.302, 0.0], [0.0, 0.0, 32.483]], "symbols": ["Ge", "Ge", "Ge", "Ge", "Ge", "Ge", "Ge", "Ge", "Ge", "Ge", "Ge", "Ge", "Ge", "Ge", "Ge", "Ge", "Ge", "Ge", "Ge", "Ge", "Ge", "Ge", "Ge", "Ge", "Ge", "Ge", "Ge", "Ge", "Ge", "Ge", "Ge", "Ge", "Ge", "Ge", "Ge", "Ge", "Ge", "Ge", "Ge", "Ge", "Ge", "Ge", "Ge", "Ge", "Ge", "Ge", "Ge", "Ge", "Ge", "Ge", "Ge", "Ge", "Ge", "Ge", "Ge", "Ge", "Ge", "Ge", "Ge", "Ge", "Ge", "Ge", "Ge", "Ge", "In", "As", "In", "As", "Ga", "As", "Ga", "As", "Ga", "As", "In", "As", "Ga", "As", "Ga", "As", "Ga", "As", "In", "As", "Ga", "As", "Ga", "As", "Ga", "As", "Ga", "As", "Ga", "As", "Ga", "As", "In", "As", "In", "As", "Ga", "As", "Ga", "As", "Ga", "As", "In", "As", "Ga", "As", "Ga", "As", "Ga", "As", "In", "As", "Ga", "As", "Ga", "As", "Ga", "As", "Ga", "As", "Ga", "As", "Ga", "As"], "positions_A": [[0.0, 0.0, 0.999], [0.0, 1.413, 2.998], [1.998, 2.826, 2.998], [1.998, 4.238, 0.999], [0.0, 0.0, 4.996], [0.0, 1.413, 6.994], [1.998, 2.826, 6.994], [1.998, 4.238, 4.996], [0.0, 0.0, 8.993], [0.0, 1.413, 10.991], [1.998, 2.826, 10.991], [1.998, 4.238, 8.993], [0.0, 0.0, 12.99], [0.0, 1.413, 14.988], [1.998, 2.826, 14.988], [1.998, 4.238, 12.99], [0.0, 5.651, 0.999], [0.0, 7.064, 2.998], [1.998, 8.477, 2.998], [1.998, 9.889, 0.999], [0.0, 5.651, 4.996], [0.0, 7.064, 6.994], [1.998, 8.477, 6.994], [1.998, 9.889, 4.996], [0.0, 5.651, 8.993], [0.0, 7.064, 10.991], [1.998, 8.477, 10.991], [1.998, 9.889, 8.993], [0.0, 5.651, 12.99], [0.0, 7.064, 14.988], [1.998, 8.477, 14.988], [1.998, 9.889, 12.99], [3.996, 0.0, 0.999], [3.996, 1.413, 2.998], [5.994, 2.826, 2.998], [5.994, 4.238, 0.999], [3.996, 0.0, 4.996], [3.996, 1.413, 6.994], [5.994, 2.826, 6.994], [5.994, 4.238, 4.996], [3.996, 0.0, 8.993], [3.996, 1.413, 10.991], [5.994, 2.826, 10.991], [5.994, 4.238, 8.993], [3.996, 0.0, 12.99], [3.996, 1.413, 14.988], [5.994, 2.826, 14.988], [5.994, 4.238, 12.99], [3.996, 5.651, 0.999], [3.996, 7.064, 2.998], [5.994, 8.477, 2.998], [5.994, 9.889, 0.999], [3.996, 5.651, 4.996], [3.996, 7.064, 6.994], [5.994, 8.477, 6.994], [5.994, 9.889, 4.996], [3.996, 5.651, 8.993], [3.996, 7.064, 10.991], [5.994, 8.477, 10.991], [5.994, 9.889, 8.993], [3.996, 5.651, 12.99], [3.996, 7.064, 14.988], [5.994, 8.477, 14.988], [5.994, 9.889, 12.99], [7.968, 0.005, 16.968], [7.992, 1.309, 19.186], [2.023, 2.869, 19.094], [1.998, 4.304, 16.922], [7.971, 11.287, 21.203], [7.982, 1.512, 23.108], [2.02, 2.868, 23.184], [2.01, 4.332, 21.234], [7.979, 5.687, 16.968], [7.908, 6.967, 19.079], [2.01, 8.48, 19.101], [2.084, 9.855, 16.911], [7.978, 5.693, 21.19], [0.001, 7.1, 23.204], [2.012, 8.47, 23.19], [1.996, 9.934, 21.257], [4.019, 11.279, 16.964], [3.996, 1.219, 19.073], [5.969, 2.87, 19.095], [5.994, 4.284, 16.912], [4.015, 11.285, 21.189], [4.014, 1.424, 23.202], [5.977, 2.868, 23.186], [5.98, 4.311, 21.247], [4.008, 5.685, 16.964], [4.078, 6.944, 19.086], [5.978, 8.446, 19.099], [5.908, 9.764, 17.013], [4.007, 5.695, 21.187], [3.996, 7.078, 23.189], [5.98, 8.467, 23.194], [5.993, 9.845, 21.16], [7.968, 0.005, 25.215], [7.992, 1.309, 27.434], [2.023, 2.869, 27.342], [1.998, 4.304, 25.17], [7.971, 11.287, 29.45], [7.982, 1.512, 31.356], [2.02, 2.868, 31.432], [2.01, 4.332, 29.481], [7.979, 5.687, 25.215], [7.908, 6.967, 27.327], [2.01, 8.48, 27.349], [2.084, 9.855, 25.159], [7.978, 5.693, 29.438], [0.001, 7.1, 31.452], [2.012, 8.47, 31.437], [1.996, 9.934, 29.505], [4.019, 11.279, 25.212], [3.996, 1.219, 27.321], [5.969, 2.87, 27.343], [5.994, 4.284, 25.159], [4.015, 11.285, 29.437], [4.014, 1.424, 31.449], [5.977, 2.868, 31.434], [5.98, 4.311, 29.495], [4.008, 5.685, 25.212], [4.078, 6.944, 27.334], [5.978, 8.446, 27.347], [5.908, 9.764, 25.261], [4.007, 5.695, 29.435], [3.996, 7.078, 31.437], [5.98, 8.467, 31.442], [5.993, 9.845, 29.408]]}, "superlattice_after_relaxing": {"cell_A": [[7.992, 0.0, 0.0], [0.0, 11.302, 0.0], [0.0, 0.0, 32.483]], "symbols": ["Ge", "Ge", "Ge", "Ge", "Ge", "Ge", "Ge", "Ge", "Ge", "Ge", "Ge", "Ge", "Ge", "Ge", "Ge", "Ge", "Ge", "Ge", "Ge", "Ge", "Ge", "Ge", "Ge", "Ge", "Ge", "Ge", "Ge", "Ge", "Ge", "Ge", "Ge", "Ge", "Ge", "Ge", "Ge", "Ge", "Ge", "Ge", "Ge", "Ge", "Ge", "Ge", "Ge", "Ge", "Ge", "Ge", "Ge", "Ge", "Ge", "Ge", "Ge", "Ge", "Ge", "Ge", "Ge", "Ge", "Ge", "Ge", "Ge", "Ge", "Ge", "Ge", "Ge", "Ge", "In", "As", "In", "As", "Ga", "As", "Ga", "As", "Ga", "As", "In", "As", "Ga", "As", "Ga", "As", "Ga", "As", "In", "As", "Ga", "As", "Ga", "As", "Ga", "As", "Ga", "As", "Ga", "As", "Ga", "As", "In", "As", "In", "As", "Ga", "As", "Ga", "As", "Ga", "As", "In", "As", "Ga", "As", "Ga", "As", "Ga", "As", "In", "As", "Ga", "As", "Ga", "As", "Ga", "As", "Ga", "As", "Ga", "As", "Ga", "As"], "positions_A": [[-0.001, 0.042, 1.013], [-0.002, 1.515, 2.97], [1.998, 2.925, 2.986], [1.997, 4.263, 0.947], [-0.001, 0.089, 4.96], [-0.001, 1.507, 6.956], [1.999, 2.919, 6.979], [1.999, 4.33, 4.983], [0.0, 0.093, 8.948], [0.001, 1.499, 10.942], [1.998, 2.912, 10.972], [2.0, 4.332, 8.978], [0.005, 0.114, 12.951], [-0.005, 1.545, 14.923], [2.024, 2.894, 14.932], [2.011, 4.341, 12.959], [0.001, 5.679, 0.991], [0.001, 7.159, 2.955], [1.998, 8.574, 2.989], [1.995, 9.935, 0.969], [-0.001, 5.743, 4.961], [0.001, 7.155, 6.966], [1.999, 8.567, 6.979], [1.997, 9.978, 4.986], [0.001, 5.746, 8.972], [0.004, 7.159, 10.977], [1.996, 8.581, 10.972], [1.998, 9.985, 8.971], [0.006, 5.748, 12.981], [0.003, 7.112, 15.015], [2.015, 8.489, 14.896], [2.001, 9.998, 12.969], [3.994, 0.041, 0.987], [3.996, 1.512, 2.958], [5.992, 2.926, 2.993], [5.991, 4.274, 0.966], [3.996, 0.088, 4.959], [3.998, 1.504, 6.964], [5.994, 2.92, 6.979], [5.993, 4.331, 4.987], [3.998, 0.092, 8.969], [3.999, 1.503, 10.972], [5.997, 2.914, 10.965], [5.994, 4.333, 8.975], [3.997, 0.111, 12.99], [4.013, 1.456, 15.04], [5.976, 2.903, 14.894], [5.987, 4.356, 12.939], [3.992, 5.68, 0.998], [3.994, 7.159, 2.959], [5.992, 8.573, 2.965], [5.994, 9.937, 0.934], [3.996, 5.743, 4.961], [3.996, 7.155, 6.962], [5.994, 8.568, 6.98], [5.994, 9.974, 4.975], [3.998, 5.749, 8.965], [3.996, 7.174, 10.958], [6.0, 8.579, 10.997], [5.997, 9.981, 8.983], [3.996, 5.755, 12.941], [3.999, 7.084, 14.982], [5.983, 8.49, 14.95], [5.996, 10.002, 13.006], [7.963, -0.019, 16.964], [7.994, 1.207, 19.229], [2.023, 2.768, 19.109], [1.999, 4.268, 16.964], [7.971, 11.194, 21.247], [7.98, 1.413, 23.155], [2.018, 2.769, 23.201], [2.01, 4.234, 21.252], [7.979, 5.672, 16.98], [7.908, 6.871, 19.129], [2.009, 8.386, 19.11], [2.085, 9.806, 16.928], [7.978, 5.595, 21.228], [-0.001, 7.005, 23.231], [2.009, 8.376, 23.207], [1.996, 9.838, 21.271], [4.029, 11.247, 16.975], [3.995, 1.119, 19.118], [5.97, 2.767, 19.101], [5.996, 4.241, 16.934], [4.013, 11.194, 21.228], [4.012, 1.33, 23.23], [5.976, 2.772, 23.201], [5.979, 4.213, 21.259], [4.011, 5.67, 16.969], [4.076, 6.848, 19.132], [5.978, 8.342, 19.139], [5.914, 9.709, 17.072], [4.006, 5.6, 21.227], [3.995, 6.985, 23.224], [5.981, 8.375, 23.212], [5.991, 9.756, 21.185], [7.966, -0.081, 25.274], [7.991, 1.229, 27.496], [2.025, 2.786, 27.358], [1.996, 4.207, 25.182], [7.967, 11.172, 29.492], [7.981, 1.371, 31.439], [1.997, 2.799, 31.483], [2.002, 4.236, 29.506], [7.978, 5.59, 25.233], [7.906, 6.869, 27.337], [2.011, 8.377, 27.361], [2.081, 9.762, 25.178], [7.973, 5.596, 29.442], [-0.002, 7.046, 31.432], [1.995, 8.463, 31.526], [1.996, 9.826, 29.516], [4.017, 11.184, 25.232], [3.994, 1.132, 27.332], [5.965, 2.785, 27.366], [5.993, 4.186, 25.175], [4.013, 11.176, 29.427], [4.003, 1.372, 31.397], [5.992, 2.801, 31.521], [5.985, 4.203, 29.536], [4.007, 5.585, 25.238], [4.077, 6.836, 27.363], [5.975, 8.34, 27.341], [5.908, 9.673, 25.273], [4.009, 5.6, 29.476], [3.995, 7.057, 31.449], [5.994, 8.467, 31.474], [5.99, 9.736, 29.381]]}, "run_times": ["r²SCAN+rVV10 relaxation of a strained layer in VASP, 2 runs (4 to 32 atoms): 121 to 1,197 s each on 16 vCPUs (AMD EPYC).", "r²SCAN and HSE06 levels of a strained layer in VASP, 2 runs (4 to 32 atoms): 413 to 2,532 s each on 16 vCPUs (AMD EPYC).", "r²SCAN levels of a strained layer, without and with spin–orbit coupling, in VASP, 2 runs (4 to 32 atoms): 45 to 594 s each on 16 vCPUs (AMD EPYC).", "r²SCAN relaxation of the superlattice in VASP (128 atoms): 2,344 s on 60 vCPUs (AMD EPYC)."]}